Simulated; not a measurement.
{"material": "amorphous SiO₂/largely crystalline HfO₂ with an oxide layer of 50% Ta and 50% V", "family": "dipole layers between amorphous silica and largely crystalline hafnia", "design": {"dopant": "Ta", "codopant": "V", "share": 50}, "added_cations_1e14_per_cm2": {"Ta": 3.63, "V": 3.63}, "method": "Learned potentials made this structure. NEP89 quenched the two films, and PET-MAD relaxed them, and then, with every mass set to 25 u, melted the middle of the stack at 5000 K, held it at 3200 K for 4.5 ps, cooled it to 1400 K in 9 ps and then to 100 K, and relaxed it. r²SCAN in our DFT code at 500 eV (PAW, Γ point, dipole correction) then relaxed it for up to 12 steps, towards 0.12 eV/Å. Atoms tagged 0 stayed where the potentials put them, and those tagged 2 moved as one body. The undoped stacks' and crystalline oxides' values were calculated beforehand in our DFT code, with the same PAW files. A threshold shift is the vacuum step of a blank, which is the same stack with a layer of HfO₂, less this stack's.", "check_against_measurements": {"summary": "This method missed its check against measured shifts twice. At first, against the stack with no layer, only three of La, Al, Y, Mg and Sc had the right sign, where four were asked. The blank was brought in after that, and Ti, Ta, Sr and three lanthanides were tried, the last with Y standing in for them in the melt. Differences between layers were then 0.32 V off (root mean square), where 0.25 was allowed and predicting no change gives 0.44. Against the blank, ten of the 11 shifts were too negative, and two of the three measured as positive weren't reproduced. The most negative shift was about twice the largest reported for it, and for the four new elements with negative measured shifts, differences were no better than predicting none. So the check supports a large change's direction, and not its size. Most measured doses are unknown, and two values are inferred from abstracts. The other elements, and the gap, thickness and energy, are unchecked.", "properties": {"threshold shift": {"bar": "missed, with differences between layers 0.32 V off, where 0.25 was allowed and predicting no change gives 0.44, and two of three measured positive shifts not reproduced", "least_change_taken_as_resolved": "0.75 V"}}}, "limits": "There is no silicon channel, gate metal or fixed charge, and the layer was put at the interface by hand. The potentials have no explicit long-range electrostatics. PET-MAD's energies favour large dipoles more than r²SCAN's do, so it probably exaggerates differences between layers. The slab's free faces can set its gap. The melt's height is fixed by an assumed volume for each oxide, which the added thickness mostly repeats.", "zero_of_the_shifts": "The blank only adds HfO₂ to HfO₂, which should shift nothing, yet its vacuum step lies 0.26 ± 0.05 V from that of the stack with no layer, for an unknown cause. So the zero of these shifts is unsure by about that much, and those from the blank were mostly more negative than the measured ones.", "cells": 124, "threshold_shift_V": {"mean": -0.324, "standard_error": 0.056}, "added_thickness_angstrom": {"mean": 3.477, "standard_error": 0.023}, "slab_gap_r2SCAN_plus_HSE06_opening_eV": {"mean": 3.276, "standard_error": 0.044}, "energy_per_cation_from_crystalline_oxide_eV": {"mean": -0.038, "standard_error": 0.032}, "single_cells_shifts_V": [-0.8, 1.16, -0.16, -0.44, -0.94, 0.34, 0.34, -0.81, -0.32, -1.1, -0.61, 0.28, -1.91, -0.58, -0.07, -0.03, -0.87, -1.09, -0.85, -0.69, -0.53, 0.17, -0.4, -0.6, 0.61, -0.47, 0.06, 0.3, -0.7, 0.5, -0.37, -0.16, 0.48, 0.36, 0.27, -0.22, -0.31, -0.31, -1.36, -0.89, 0.52, -0.36, -0.27, -0.61, 1.51, -0.49, -0.2, 0.36, -1.02, -0.83, -0.36, 0.95, 0.01, -0.12, 0.29, -1.09, -1.24, 0.23, -0.64, 0.09, -0.06, 0.0, 0.24, -0.36, 1.02, 0.4, -1.01, -0.11, 0.68, 0.92, 0.1, -1.37, -0.71, -0.81, -0.84, -0.51, 0.27, -0.98, -0.79, -1.09, -0.3, -0.19, -0.61, -0.11, -0.44, -1.06, 0.99, -0.7, -1.05, 0.49, -0.36, 0.03, -0.41, 0.4, -0.68, -0.87, -1.72, -0.73, -1.15, -1.47, -0.03, -0.35, -1.38, 0.31, -0.43, -0.55, 0.24, -0.62, -0.97, -0.57, -0.47, -0.98, -0.75, -0.23, 0.47, -0.3, -0.74, -1.12, -0.1, -0.52, -0.44, 0.16, -0.34, 0.44], "report": "Means over 124 cells, each ± its standard error. Of its oxygens, 20% also bind Si and 54% Hf. Its depths have a standard deviation of 1.8 Å.\nV: effective coordination number 3.9, with V–O bonds of 1.72 Å. Of its oxygens, 16% also bind Si and 49% Hf. Its depths have a standard deviation of 1.9 Å.\nAgainst the stack with no layer, Si–O–Si bridges change by +0.3 ± 0.2 a cell, and oxygens on just one Si by −0.5 ± 0.3. Against the blank, whose HfO₂ itself opens about two bridges, they change by +2.4 ± 0.2 and −4.7 ± 0.3.\nCells with an O–O bond: 1.\nThickness added to the stack with no layer: +3.48 ± 0.02 Å. The melt was held 3.29 Å taller, by an assumed 45.4 Å³ for each added cation with its oxygen, so this thickness mostly repeats an input.\nGap of the whole slab: 3.28 ± 0.04 eV, against 5.09 in the blank. It is r²SCAN's mean of 2.08 eV, plus the 1.19 eV that HSE06 adds in 4 of the cells.\nIn r²SCAN the highest filled state lies 94% on O, with 46% in the two unmelted outer layers. In r²SCAN the lowest empty state lies 70% on V, 26% on O, with 0% in the two unmelted outer layers. A state's shares are as our DFT code divides it among the atoms, and another division would give other shares.\nEnergy to take in a cation from Ta₂O₅ (space group 15, relaxed in r²SCAN in VASP) and V₂O₅ (space group 59, relaxed in r²SCAN in VASP): −0.04 ± 0.03 eV. It includes what the fast quench leaves in the glass.\nr²SCAN's root mean square force on the melted atoms was 0.18 eV/Å before it relaxed them. The largest force left in a cell has a median of 0.10 eV/Å, and is at most 1.55.", "run_times": ["melt and quench of 2 cells with the learned potential PET-MAD, 64 runs (172 atoms): 1,992 to 7,139 s each on 4 vCPUs (AMD EPYC, Intel Xeon).", "r²SCAN relaxation in our DFT code, 128 runs (172 atoms): 123 to 1,000 s each on 16 vCPUs (AMD EPYC, Intel Xeon).", "HSE06 single point in our DFT code, 4 runs (172 atoms): 624 to 1,039 s each on 16 vCPUs (AMD EPYC, Intel Xeon)."]}